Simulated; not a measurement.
{"material": "amorphous Zn₀.₈Al₀.₂O₁.₁ on GaSb", "family": "amorphous insulators on silicon, germanium and other cubic channels", "design": {"channel": "GaSb", "host": "Zn", "guest": "Al", "share": 0.2, "nitrogen": 0}, "what": "one cell of amorphous Zn₀.₈Al₀.₂O₁.₁", "formula": "Al14Zn56O77", "method": "Quenched from the melt with the learned potential PET-MAD, which also gave the vibrations, and relaxed with its cell in r²SCAN (our DFT code). The gap with vibrations is from one snapshot, so its difference from the gap at rest is noisy. A gap is at Γ. It passes over one filled level for every 20 anions, and up to as many empty ones that are spread over fewer than ten atoms. The optical permittivity is from r²SCAN in VASP.", "check_against_measurements": {"summary": "This method failed its check, against internal photoemission from one group on 12 channels and photoemission from seven groups on silicon. Between channels, a change in the insulator's conduction edge over the channel's valence edge was 0.68 eV off (root mean square), where 0.5 was allowed and predicting no change gives 0.70. A change of insulator was 0.69 eV off for electrons, against 0.64, and 0.87 for holes, against 0.92. Without silica, both were about twice as far off as predicting no change. Against internal photoemission, the conduction edges of insulators other than silica lay 0.5 eV too low on silicon, on average, and 0.5 eV too high on germanium. Barriers for holes were 0.7 eV too high on average, and Al₂O₃'s and HfO₂'s on silicon 0.9 to 2.3 eV too high. Nine of the alloy channels weren't compared, SiGe among them. The channel's gap, which the barrier for electrons subtracts, is unchecked, as are the density, the permittivity and the bonds.", "properties": {}}, "caveats": ["By our own rule, a cell is partly crystallised if its cations' strongest Bragg peak is over half a perfect crystal's. Glassy ones have 0.15 to 0.4 of it, and some lie between.", "The hybrid's gaps of these glasses can miss those of real films by about 2 eV either way. Silica's is 9.9 eV against a measured 8.9 (Afanas'ev and Stesmans, 2000)."], "quench_ps": 15.6, "partly_crystallised": false, "density_g_cm3": 4.427, "optical_permittivity_zz": 3.44, "gap_ev": {"r2scan": 1.811, "hse06": 2.999, "dielectric_dependent_pbe0": 4.117, "dielectric_dependent_pbe0_with_vibrations": 3.889}, "cations": {"Al": {"anions_around": 4.286, "median_bond_angstrom": 1.774}, "Zn": {"anions_around": 3.786, "median_bond_angstrom": 1.962}}, "largest_force_left_ev_angstrom": 0.047, "structure_from_learned_potential": {"lattice_angstrom": [[12.59, 0.0, 0.0], [0.0, 12.59, 0.0], [0.0, 0.0, 12.59]], "sites_fractional": [["Zn", 0.6601, 0.4925, 0.6527], ["Zn", 0.4556, 0.9676, 0.0313], ["O", 0.0192, 0.5704, 0.8883], ["O", 0.0833, 0.276, 0.282], ["O", 0.0528, 0.1853, 0.7185], ["O", 0.0009, 0.0168, 0.2559], ["O", 0.9706, 0.923, 0.4587], ["O", 0.2395, 0.2966, 0.6519], ["O", 0.9164, 0.6318, 0.6666], ["Zn", 0.6106, 0.2429, 0.7481], ["Zn", 0.9513, 0.2742, 0.393], ["Al", 0.0008, 0.7964, 0.418], ["O", 0.9333, 0.3668, 0.8969], ["Al", 0.9806, 0.0662, 0.7208], ["Zn", 0.1221, 0.89, 0.7811], ["Zn", 0.3196, 0.3395, 0.5283], ["O", 0.0633, 0.1745, 0.9798], ["O", 0.3715, 0.5117, 0.7553], ["O", 0.3357, 0.4883, 0.5374], ["Zn", 0.8114, 0.7269, 0.0526], ["O", 0.9729, 0.5094, 0.498], ["O", 0.6894, 0.9256, 0.8605], ["Zn", 0.4132, 0.9625, 0.4057], ["O", 0.6985, 0.6647, 0.7169], ["Zn", 0.258, 0.3205, 0.0013], ["Zn", 0.293, 0.5435, 0.4043], ["O", 0.792, 0.4401, 0.7238], ["O", 0.463, 0.1238, 0.088], ["Al", 0.1431, 0.3997, 0.2397], ["Zn", 0.755, 0.1249, 0.3886], ["Al", 0.8061, 0.3645, 0.8379], ["O", 0.5368, 0.2313, 0.8871], ["O", 0.4521, 0.0016, 0.8775], ["Zn", 0.2757, 0.3987, 0.7558], ["Zn", 0.7136, 0.9412, 0.0172], ["Zn", 0.4304, 0.2429, 0.3305], ["Zn", 0.0886, 0.4358, 0.4504], ["Zn", 0.147, 0.1926, 0.8447], ["O", 0.6533, 0.4802, 0.1593], ["Al", 0.3604, 0.8372, 0.646], ["O", 0.1501, 0.7167, 0.0992], ["Zn", 0.7697, 0.1662, 0.1505], ["Zn", 0.5466, 0.6293, 0.0517], ["Zn", 0.6977, 0.5882, 0.8561], ["O", 0.891, 0.7248, 0.4755], ["Zn", 0.0685, 0.6823, 0.9794], ["Zn", 0.1955, 0.8523, 0.0745], ["Zn", 0.9372, 0.6818, 0.8067], ["O", 0.7441, 0.5631, 0.5343], ["Zn", 0.7716, 0.0604, 0.8143], ["Zn", 0.9018, 0.4613, 0.2364], ["O", 0.3414, 0.7032, 0.6068], ["Zn", 0.0616, 0.4346, 0.8345], ["O", 0.035, 0.7914, 0.8635], ["Zn", 0.4997, 0.2815, 0.0591], ["Zn", 0.5783, 0.3935, 0.2609], ["Zn", 0.4401, 0.6518, 0.2763], ["Zn", 0.5535, 0.0658, 0.2099], ["O", 0.5306, 0.5906, 0.6034], ["O", 0.854, 0.0659, 0.6557], ["Zn", 0.1667, 0.9781, 0.5519], ["O", 0.7367, 0.8377, 0.3209], ["O", 0.2091, 0.4307, 0.3616], ["O", 0.1925, 0.1098, 0.1436], ["Zn", 0.0526, 0.1476, 0.1936], ["O", 0.0724, 0.2883, 0.5003], ["Zn", 0.7537, 0.8036, 0.7973], ["O", 0.5541, 0.5969, 0.9092], ["Zn", 0.4509, 0.4906, 0.8837], ["Zn", 0.5596, 0.9644, 0.7738], ["O", 0.7549, 0.2355, 0.827], ["O", 0.185, 0.3523, 0.8682], ["O", 0.5812, 0.3573, 0.6551], ["O", 0.3225, 0.6798, 0.3589], ["O", 0.7643, 0.0864, 0.0037], ["Zn", 0.6677, 0.1912, 0.9518], ["O", 0.0711, 0.9529, 0.0486], ["Zn", 0.0173, 0.6462, 0.5548], ["O", 0.0607, 0.966, 0.6616], ["Zn", 0.3064, 0.9571, 0.8631], ["Zn", 0.6106, 0.621, 0.4713], ["O", 0.6665, 0.2813, 0.0816], ["O", 0.8645, 0.4106, 0.0976], ["O", 0.1305, 0.0671, 0.4364], ["Zn", 0.1757, 0.2086, 0.4009], ["O", 0.3132, 0.9053, 0.5207], ["Al", 0.796, 0.6962, 0.5965], ["O", 0.9853, 0.7748, 0.279], ["O", 0.7229, 0.9784, 0.5043], ["O", 0.3212, 0.2302, 0.4313], ["Zn", 0.9687, 0.901, 0.1703], ["O", 0.6703, 0.7594, 0.524], ["O", 0.271, 0.8695, 0.7439], ["O", 0.4941, 0.859, 0.6793], ["O", 0.7045, 0.1929, 0.5169], ["O", 0.5836, 0.9316, 0.1088], ["O", 0.6668, 0.701, 0.1327], ["O", 0.8549, 0.8769, 0.059], ["O", 0.4304, 0.5962, 0.1391], ["Zn", 0.9118, 0.5179, 0.99], ["O", 0.9158, 0.1867, 0.1245], ["Zn", 0.3327, 0.1045, 0.1758], ["O", 0.9043, 0.1343, 0.4141], ["Zn", 0.5765, 0.7355, 0.6561], ["O", 0.8054, 0.6948, 0.8998], ["Zn", 0.3692, 0.4564, 0.1319], ["Al", 0.6636, 0.8703, 0.4377], ["Zn", 0.0455, 0.6515, 0.1951], ["O", 0.2256, 0.397, 0.1298], ["O", 0.4484, 0.3334, 0.1995], ["O", 0.8045, 0.5844, 0.2893], ["O", 0.4059, 0.3922, 0.9887], ["Al", 0.7276, 0.4052, 0.0661], ["O", 0.8284, 0.8197, 0.667], ["O", 0.1117, 0.741, 0.4823], ["O", 0.9251, 0.0257, 0.8481], ["O", 0.3001, 0.9472, 0.0306], ["O", 0.048, 0.5034, 0.2378], ["Zn", 0.9647, 0.9007, 0.9432], ["O", 0.0507, 0.4122, 0.6842], ["Zn", 0.8365, 0.7277, 0.3256], ["O", 0.4234, 0.0758, 0.2994], ["Al", 0.0009, 0.039, 0.3902], ["O", 0.2734, 0.1727, 0.9526], ["Zn", 0.9175, 0.475, 0.6487], ["O", 0.5788, 0.6102, 0.3254], ["Al", 0.1682, 0.068, 0.0084], ["Al", 0.3945, 0.5734, 0.6303], ["Al", 0.0991, 0.2901, 0.638], ["O", 0.6866, 0.1093, 0.2584], ["O", 0.1652, 0.0214, 0.8681], ["O", 0.5391, 0.8847, 0.3713], ["Al", 0.7252, 0.0844, 0.5976], ["Zn", 0.2635, 0.753, 0.4767], ["O", 0.64, 0.0857, 0.7096], ["Zn", 0.9262, 0.0972, 0.9898], ["Zn", 0.4151, 0.1498, 0.9141], ["Zn", 0.8735, 0.9258, 0.5749], ["O", 0.7354, 0.4491, 0.9327], ["Al", 0.6803, 0.5983, 0.2298], ["Zn", 0.9626, 0.294, 0.0262], ["O", 0.5455, 0.332, 0.3892], ["Zn", 0.624, 0.8409, 0.2225], ["Zn", 0.8291, 0.4943, 0.4329], ["Zn", 0.6068, 0.305, 0.5185], ["O", 0.8476, 0.3719, 0.3489], ["O", 0.9345, 0.6416, 0.0816]]}, "structure_after_r2scan": {"lattice_angstrom": [[12.331, 0.015, 0.096], [0.015, 12.622, 0.304], [0.096, 0.304, 12.711]], "sites_fractional": [["Zn", 0.6544, 0.4859, 0.6459], ["Zn", 0.4521, 0.9705, 0.0356], ["O", 0.0309, 0.5741, 0.8873], ["O", 0.0846, 0.2748, 0.2856], ["O", 0.0506, 0.1893, 0.7202], ["O", 0.9932, 0.0176, 0.2548], ["O", 0.9852, 0.9189, 0.4613], ["O", 0.2445, 0.2939, 0.6553], ["O", 0.9194, 0.6262, 0.6682], ["Zn", 0.6115, 0.2401, 0.7451], ["Zn", 0.9496, 0.2724, 0.3985], ["Al", 0.0056, 0.7936, 0.4159], ["O", 0.9305, 0.3743, 0.8937], ["Al", 0.9804, 0.0701, 0.7236], ["Zn", 0.1221, 0.8949, 0.7845], ["Zn", 0.3279, 0.343, 0.5312], ["O", 0.0592, 0.1712, 0.9775], ["O", 0.3729, 0.5101, 0.7552], ["O", 0.3304, 0.4928, 0.5391], ["Zn", 0.8125, 0.7256, 0.0489], ["O", 0.972, 0.5085, 0.4949], ["O", 0.6917, 0.9212, 0.8635], ["Zn", 0.4118, 0.9663, 0.4111], ["O", 0.6993, 0.6651, 0.7178], ["Zn", 0.2546, 0.3184, 0.0004], ["Zn", 0.2896, 0.5468, 0.4028], ["O", 0.7862, 0.433, 0.7181], ["O", 0.4622, 0.1224, 0.0896], ["Al", 0.1429, 0.3989, 0.2388], ["Zn", 0.7546, 0.1185, 0.3904], ["Al", 0.8017, 0.363, 0.8368], ["O", 0.5385, 0.2333, 0.8848], ["O", 0.4545, 0.0026, 0.8806], ["Zn", 0.2802, 0.394, 0.7544], ["Zn", 0.7097, 0.9392, 0.0184], ["Zn", 0.4279, 0.242, 0.3338], ["Zn", 0.0879, 0.4366, 0.4424], ["Zn", 0.1466, 0.1944, 0.8438], ["O", 0.6524, 0.4829, 0.1568], ["Al", 0.3598, 0.8373, 0.6499], ["O", 0.1598, 0.7089, 0.0987], ["Zn", 0.767, 0.166, 0.1548], ["Zn", 0.5473, 0.6316, 0.0502], ["Zn", 0.6956, 0.5853, 0.8539], ["O", 0.8929, 0.7243, 0.4762], ["Zn", 0.0762, 0.6839, 0.9787], ["Zn", 0.1943, 0.8482, 0.0771], ["Zn", 0.9429, 0.683, 0.8021], ["O", 0.7449, 0.5646, 0.5337], ["Zn", 0.7692, 0.0598, 0.8123], ["Zn", 0.8966, 0.4573, 0.2326], ["O", 0.3415, 0.7055, 0.6114], ["Zn", 0.0635, 0.4412, 0.8282], ["O", 0.0327, 0.7938, 0.8653], ["Zn", 0.4961, 0.2788, 0.0604], ["Zn", 0.5767, 0.3874, 0.2541], ["Zn", 0.4361, 0.65, 0.2704], ["Zn", 0.5507, 0.0595, 0.2144], ["O", 0.5311, 0.5913, 0.6003], ["O", 0.8552, 0.0639, 0.6558], ["Zn", 0.1636, 0.9786, 0.5475], ["O", 0.7408, 0.8397, 0.3216], ["O", 0.2147, 0.4317, 0.355], ["O", 0.1885, 0.1085, 0.1413], ["Zn", 0.0501, 0.1524, 0.1943], ["O", 0.0731, 0.2902, 0.5029], ["Zn", 0.7536, 0.8003, 0.7978], ["O", 0.5494, 0.604, 0.9093], ["Zn", 0.45, 0.4949, 0.8845], ["Zn", 0.5593, 0.9598, 0.7759], ["O", 0.758, 0.2309, 0.8281], ["O", 0.1834, 0.3514, 0.8673], ["O", 0.574, 0.3519, 0.6479], ["O", 0.3249, 0.6851, 0.36], ["O", 0.7616, 0.0852, 0.0137], ["Zn", 0.6678, 0.193, 0.9556], ["O", 0.0695, 0.9492, 0.0505], ["Zn", 0.0217, 0.6385, 0.5546], ["O", 0.0588, 0.9708, 0.6619], ["Zn", 0.3081, 0.9588, 0.8624], ["Zn", 0.6123, 0.6289, 0.4677], ["O", 0.6636, 0.2824, 0.0833], ["O", 0.8618, 0.4194, 0.0919], ["O", 0.1364, 0.067, 0.4267], ["Zn", 0.179, 0.2122, 0.4068], ["O", 0.3117, 0.9067, 0.5246], ["Al", 0.7985, 0.6955, 0.5979], ["O", 0.9888, 0.7742, 0.2789], ["O", 0.7251, 0.9805, 0.5032], ["O", 0.3252, 0.2307, 0.4441], ["Zn", 0.964, 0.9031, 0.1719], ["O", 0.6726, 0.7617, 0.5249], ["O", 0.2724, 0.8697, 0.7497], ["O", 0.4955, 0.8584, 0.6825], ["O", 0.7051, 0.192, 0.5144], ["O", 0.5789, 0.9298, 0.1149], ["O", 0.6664, 0.7028, 0.1294], ["O", 0.8519, 0.8746, 0.061], ["O", 0.4292, 0.5914, 0.1398], ["Zn", 0.92, 0.5249, 0.9889], ["O", 0.9134, 0.196, 0.1252], ["Zn", 0.3289, 0.1092, 0.1795], ["O", 0.9069, 0.1303, 0.4172], ["Zn", 0.5749, 0.7337, 0.6546], ["O", 0.8075, 0.6866, 0.9005], ["Zn", 0.3657, 0.4541, 0.1287], ["Al", 0.6675, 0.8751, 0.4376], ["Zn", 0.0457, 0.651, 0.196], ["O", 0.2198, 0.3944, 0.1246], ["O", 0.4441, 0.3279, 0.1989], ["O", 0.8045, 0.5845, 0.2869], ["O", 0.405, 0.3918, 0.9893], ["Al", 0.7231, 0.4075, 0.0619], ["O", 0.8351, 0.8156, 0.6685], ["O", 0.1173, 0.7326, 0.478], ["O", 0.9233, 0.0273, 0.8506], ["O", 0.295, 0.9502, 0.031], ["O", 0.0454, 0.5014, 0.2411], ["Zn", 0.9635, 0.9011, 0.9459], ["O", 0.0564, 0.4165, 0.6806], ["Zn", 0.8366, 0.7236, 0.3296], ["O", 0.4175, 0.0799, 0.3028], ["Al", 0.004, 0.0372, 0.3866], ["O", 0.2724, 0.1724, 0.9525], ["Zn", 0.9153, 0.4701, 0.6446], ["O", 0.5794, 0.6207, 0.3234], ["Al", 0.1694, 0.0642, 0.009], ["Al", 0.3926, 0.5738, 0.6294], ["Al", 0.1021, 0.294, 0.6383], ["O", 0.682, 0.1087, 0.2641], ["O", 0.1652, 0.0239, 0.8672], ["O", 0.5408, 0.8927, 0.3737], ["Al", 0.726, 0.0814, 0.5961], ["Zn", 0.2705, 0.7555, 0.4785], ["O", 0.6396, 0.084, 0.7093], ["Zn", 0.92, 0.1004, 0.9901], ["Zn", 0.4163, 0.1509, 0.9132], ["Zn", 0.894, 0.926, 0.5849], ["O", 0.7217, 0.4415, 0.9259], ["Al", 0.679, 0.5979, 0.2271], ["Zn", 0.9626, 0.2959, 0.0196], ["O", 0.54, 0.3381, 0.3878], ["Zn", 0.6258, 0.837, 0.2265], ["Zn", 0.8268, 0.4942, 0.4316], ["Zn", 0.6066, 0.304, 0.5132], ["O", 0.8445, 0.372, 0.3528], ["O", 0.9415, 0.645, 0.0788]]}, "run_times": ["r²SCAN and HSE06 on the channel's crystal in our DFT code (8 atoms): 64 s on 16 vCPUs (AMD EPYC).", "melt, quench and vibrations of the glass with PET-MAD, 6 runs (147 atoms): 2,968 to 3,508 s each on 4 vCPUs (AMD EPYC, Intel Xeon).", "r²SCAN relaxation of the glass in our DFT code, 6 runs (147 atoms): 330 to 1,006 s each on 16 vCPUs (Intel Xeon).", "levels of the glass in our DFT code, once with HSE06 and twice with dielectric-dependent PBE0, 6 runs (147 atoms): 983 to 1,627 s each on 16 vCPUs (Intel Xeon).", "melt and quench of the insulator on the channel with PET-MAD, 10 runs (310 atoms): 1,059 to 1,862 s each on 16 vCPUs (AMD EPYC, Intel Xeon).", "r²SCAN relaxation of the stack in our DFT code, 10 runs (310 atoms): 411 to 1,276 s each on 16 vCPUs (AMD EPYC, Intel Xeon)."]}